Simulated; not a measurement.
{"formula": "DyAgSe2", "space_group": "P2_12_12_1", "property": "orbital make-up of the electronic states", "method": {"name": "r²SCAN, with Löwdin's projections of the states", "program": "our DFT code", "known_error": "In our tests on 61 crystals, our DFT code and VASP agreed within 0.05 eV on a centre and 1 point on a share nine times in ten, but another choice of orbitals often changes a share by 10 to 60% of itself, and typically moves a centre by 0.1 eV, or by 0.3 for an early metal's d and 0.7 for a metal's p."}, "notes": ["Our DFT code projects the states on free atoms' orbitals, made orthogonal by Löwdin's method, and our own script averages over energy, so counts and shares are approximate.", "A shell's centre is the mean energy of the middle 80% of its filled states, over all its element's atoms, and its marks are the means around their 10% and 90% points. Its count includes its share of the bonds, so a formally empty shell has one too.", "Energies are from the valence-band top, and states are counted down to −12 eV, or −17 for Dy 5d and Se 4p. A shell may have gaps between its marks, so its centre is a mean and needn't be a level. Weight in a distant band can pull a mark far out, and the centre too.", "The shares of the highest filled and the lowest empty state are means over any states that are degenerate with them. Those within 0.3 eV can differ, since a flatter band nearby can outweigh that state.", "The rest of the states lies in shells that aren't named, such as most elements' outer s, or in no orbital, as between the atoms. Most metals' empty p shells aren't projected on, so their neighbours' counts and shares take in part of that weight.", "The d shell of Dy is wide enough to take in part of the neighbours' states, so its weight in the filled states can be too high.", "These states are calculated without spin–orbit coupling, which would split Se 4p.", "The remaining notes are on the crystal's structure and ground state.", "A real form can lie above another if it is made at high pressure or temperature. DFT can also misrank two forms, as r²SCAN puts rutile above anatase, and hcp Co above bcc.", "Dy is calculated as trivalent, with its 4f electrons held in the core, so their moment and levels are left out. Its PAW file is pslibrary's, regenerated with an added f projector that was set by agreement with VASP.", "r²SCAN puts Cu's and Ag's filled d levels too high, so such a compound's gap is typically 0.6 to 1.1 eV too narrow, and can close."], "structure": {"cell": {"a": 4.233, "b": 6.807, "c": 13.758}, "sites": [["Ag", "4a", 0.0056, 0.2061, 0.3739], ["Dy", "4a", 0.2268, 0.7058, 0.3724], ["Se", "4a", 0.2276, 0.5893, 0.7261], ["Se", "4a", 0.2328, 0.9906, 0.526]], "relaxed_in": "r²SCAN", "starting_structure": "a calculated one from the Materials Project"}, "values": {"filled_shells": {"Ag 4d": {"electrons_per_atom": 9.8, "centre_eV": -3.58, "lower_mark_eV": -4.5, "upper_mark_eV": -1.9}, "Dy 5d": {"electrons_per_atom": 1.8, "centre_eV": null, "lower_mark_eV": null, "upper_mark_eV": -1.3}, "Se 4p": {"electrons_per_atom": 4.8, "centre_eV": -2.68, "lower_mark_eV": -4.5, "upper_mark_eV": -0.9}}, "shares_within_0.3_eV_of_the_valence_band_top_percent": {"Se 4p": 74, "Ag 4d": 20, "Dy 5d": 3, "the rest": 3}, "shares_within_0.3_eV_of_the_conduction_band_bottom_percent": {"Dy 5d": 71, "Se 4p": 8, "Ag 4d": 1, "the rest": 20}, "shares_of_the_highest_filled_state_percent": {"Se 4p": 77, "Ag 4d": 20, "Dy 5d": 1, "the rest": 2}, "shares_of_the_lowest_empty_state_percent": {"Dy 5d": 72, "Se 4p": 7, "Ag 4d": 1, "the rest": 21}}, "ground_state": {"method": "r²SCAN", "program": "our DFT code", "energy_above_hull_meV_per_atom": 10, "magnetic_order_without_4f_moments": "none"}, "notes_on_the_results": {"notes": ["Part of Dy 5d lies far down, among the s bands, which pull its lower mark down to −11.5 eV, and can pull its centre too, which comes out at −3.62 eV, so neither is given as a value.", "The remaining notes are on the crystal's structure and ground state.", "The crystal lies 10 meV per atom above another structure of this formula, one built by analogy with a form of DyAgTe₂, in space group P-42_1m."]}, "run_times": {"this_property": ["Our DFT code, r²SCAN single point with density of states (16 atoms, 72 k-points, 416-point k-mesh for the density of states): 77 s on 16 vCPUs (AMD EPYC)."]}}